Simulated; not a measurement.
{"formula": "Er2CdS4", "space_group": "Fd-3m", "property": "relaxed structure and ground state", "method": {"name": "LAK", "program": "VASP 6.6.1", "in_general": "The crystal is relaxed with density functional theory in VASP, a plane-wave PAW code, using LAK, a meta-GGA functional, with spin. DFT starts from a learned potential's guess (PET-MAD or PET-OMat) where that lies near the starting structure, and from the starting structure too where the guess goes far. A few collinear magnetic orders are tried wherever a moment survives, and the relaxation keeps the starting symmetry unless such an order lowers it. All this is at 0 K, for perfectly ordered crystals, without zero-point energy, spin–orbit coupling, a Hubbard U or long-range dispersion forces. VASP gives the energies, forces and stresses, and our own optimiser moves the atoms and the cell, with the stress corrected for the finite cutoff.", "caveats": ["Holding 4f in the core can leave false steps in formation energy against La and Lu, which keep it in the valence. We haven't measured them in LAK. A frozen 4f shell overstates the lanthanides' contraction. In our r²SCAN tests against measured cells, insulators' volumes were typically 2% too large with Pr or Nd and 1 to 2% too small with Dy to Tm, against 0.5% too large with Y, La or Lu.", "Our PAW files hold the 4f electrons of Er in the core, as those of a trivalent ion, so its 4f moments and levels are left out unless a method treats that shell by name."]}, "notes": ["Er is calculated as trivalent, with its 4f electrons held in the core, so their moment and levels are left out.", "Holding 4f in the core can leave false steps in formation energy against La and Lu, which keep it in the valence. We haven't measured them in LAK. A frozen 4f shell overstates the lanthanides' contraction. In our r²SCAN tests against measured cells, insulators' volumes were typically 2% too large with Pr or Nd and 1 to 2% too small with Dy to Tm, against 0.5% too large with Y, La or Lu."], "values": {"volume_Å3_per_atom": 25.49, "density_g_per_cm3": 5.35, "formation_energy_eV_per_atom": -1.984, "band_gap_eV": 1.95, "least_direct_gap_eV": 1.95, "magnetic_order_without_4f_moments": "none"}, "structure": {"origin_choice": 2, "cell": {"a": 11.26}, "sites": [["Er", "16c", 0, 0, 0], ["Cd", "8b", 0.375, 0.375, 0.375], ["S", "32e", 0.2419, 0.2419, 0.2419]], "relaxed_in": "LAK", "starting_structure": "a measured one from the Crystallography Open Database", "before_relaxation": {"space_group": "Fd-3m", "origin_choice": 2, "cell": {"a": 11.1}, "sites": [["Er", "16c", 0, 0, 0], ["Cd", "8b", 0.375, 0.375, 0.375], ["S", "32e", 0.2409, 0.2409, 0.2409]]}}, "measured": ["Measured at an unlisted temperature: a = 11.100 Å (Tomas et al., Materials Research Bulletin 13, 857, 1978; COD 1525393). The relaxed volume is 4.4% larger. In the measured cell, the relaxed fractional coordinates put every atom within 0.02 Å of its measured place."], "notes_on_the_results": {"notes": ["Relaxed Er₂CdS₄: space group Fd-3m, 14 atoms in the primitive cell, 25.49 Å³ per atom, 5.35 g/cm³", "Neighbours: Er has 6 S at 2.73 Å [ErS₆ octahedron, angles 86 to 94°]. Cd has 4 S at 2.60 Å [CdS₄ tetrahedron]. S has 1 Cd at 2.60 Å and 3 Er at 2.73 Å. The shortest Er–Er distance is 3.98 Å.", "Formation energy: −1.984 eV per atom, from hcp Er (space group P6_3/mmc, with weak ferromagnetic 5d moments in LAK), hcp Cd (space group P6_3/mmc) and orthorhombic S₈ (space group Fddd).", "Magnetism: no moments survive from a start with parallel spins. Er's 4f moment is left out, since its 4f electrons are held in the core.", "Band gap (LAK): 1.95 eV, direct, at Γ."]}, "run_times": {"this_calculation": ["VASP, LAK single point, 2 runs (14 atoms): 2.1 min (16 k-points, spin-polarised, light settings) and 2.1 min (4×4×4 k-mesh) on 4 vCPUs (AMD EPYC).", "The learned potential PET-OMat, finite-difference Hessian to precondition DFT's relaxation (14 atoms): 22 s on 4 vCPUs (AMD EPYC).", "VASP, LAK relaxation (14 atoms, 16 k-points, 4 steps): 2.9 min on 4 vCPUs (AMD EPYC).", "VASP, LAK single point with band energies (14 atoms, 3×3×3 k-mesh, bands at 22 k-points): 4.7 min on 4 vCPUs (AMD EPYC).", "Together these used 49 vCPU-minutes."]}}